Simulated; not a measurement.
{"formula": "Na2Li8U11W2O44", "space_group": "P-1", "property": "relaxed structure and formation energy", "method": {"name": "r²SCAN", "program": "dft", "known_error": "On compounds of Pa to Cm in our tests, with or without rVV10, it missed over 50 measured formation enthalpies by 0.07 to 0.08 eV per atom and 147 volumes by 2.2% on average. Its competing phases and elements may have used any of our builds. Put on one zero, their energies agreed within 0.13 meV per atom in nine of ten, but about one magnetic run in fifty ended in another state."}, "notes": ["A learned potential took the relaxation's first steps, and DFT finished it. No distortion of lower symmetry was looked for, except any that an order of spins or orbitals brings, so the crystal may be unstable against one.", "The values with spin–orbit coupling rest on a further run, with no atom moved. All the others leave it out. With Pa to Cm we haven't tested the coupling's effect on the formation energy against measurement, and it can differ much between functionals and between programs.", "The hull is built from a list of measured and predicted phases of these elements, in the same method. Most of those were relaxed by a learned potential and then loosely by DFT, which in a few left the potential's cell as it was.", "In our tests the cohesive energies of 22 transition metals missed by 0.4 eV per atom on average, and a compound carries its elements' errors in proportion.", "In our tests the cohesive energies of Th to Cm missed by up to 1 eV per atom.", "A label such as Li1 counts that element's sites, in the structure's order.", "Our list of phases has no other structure of this formula, so none was compared.", "Uranium has no stable isotope, so this crystal is radioactive.", "Where empty 5f levels set the gap, that in r²SCAN can be far narrower than a hybrid functional's, and we haven't tested it against measurement.", "With spin–orbit coupling a gap in r²SCAN is usually too narrow, so it needn't be nearer the real one than the gap without."], "caution": "Some of these results are doubtful; see the notes after them.", "values": {"formation_energy_eV_per_atom": -2.974, "energy_above_hull_meV_per_atom": 0, "cohesive_energy_eV_per_atom": 6.19, "band_gap_eV": 1.64, "gap_is_direct": true, "least_direct_gap_eV": 1.64, "density_g_per_cm3": 7.05, "volume_Å3_per_atom": 13.33, "magnetic_order": "none", "formation_energy_with_spin_orbit_eV_per_atom": -2.999, "band_gap_with_spin_orbit_eV": 1.29, "least_direct_gap_with_spin_orbit_eV": 1.29, "dimensions_of_bonding": 3, "is_polar": false, "nearest_neighbours_Å": {"W–O": 1.74, "U–O": 1.82, "Li–O": 1.99, "Na–O": 2.47}, "neighbours": {"Na": "8 O at 2.47 to 2.99 Å [2 more O at 3.36 to 3.39 Å]", "Li1": "6 O (4 at 2.04 to 2.19 and 2 at 2.51 to 2.63 Å) [LiO₆ octahedron, uneven bonds, angles 75 to 111°]", "Li2": "6 O (4 at 2.04 to 2.20 and 2 at 2.63 to 2.78 Å) [1 more O at 3.07 Å]", "Li3": "6 O at 2.08 to 2.47 Å", "Li4": "5 O at 1.99 to 2.15 Å [LiO₅ square pyramid]", "U1": "8 O (2 at 1.83, 2 at 2.21 and 4 at 2.60 to 2.67 Å, the nearest two 180° apart) [distorted UO₈ hexagonal bipyramid]", "U2 and U3": "7 O (2 at 1.82 to 1.85 and 5 at 2.17 to 2.58 Å, the nearest two 174° apart) [distorted UO₇ pentagonal bipyramid]", "U4 and U5": "7 O (2 at 1.85 to 1.89 and 5 at 2.19 to 2.38 Å, the nearest two 173 to 175° apart) [distorted UO₇ pentagonal bipyramid]", "U6": "6 O (2 at 1.83 to 1.85 and 4 at 2.22 to 2.29 Å, the nearest two 176° apart) [UO₆ octahedron, uneven bonds, angles 72 to 108°]", "W": "6 O (5 at 1.74 to 1.92 and 1 at 2.56 Å) [WO₅ square pyramid]", "O1 and O2": "1 W at 1.89 Å and 2 U at 2.36 to 2.46 Å", "O3 and O5": "1 Li at 2.14 to 2.20 Å and 3 U at 2.25 to 2.31 Å", "O4, O8 and O21": "1 U at 1.83 to 1.85 Å and 2 Li (1 at 2.04 to 2.08 and 1 at 2.47 to 2.63 Å)", "O6 and O7": "2 U (1 at 1.88 to 1.89 and 1 at 2.60 to 2.67 Å), 1 Li at 2.09 to 2.11 Å and 1 Na at 2.80 to 2.97 Å", "O9": "1 U at 1.85 Å and 2 Li at 2.06 and 2.16 Å", "O10": "2 U at 2.17 Å and 1 Li at 2.17 Å", "O11": "3 U (1 at 2.19 and 2 at 2.21 Å)", "O12": "1 U at 1.83 Å, 1 W at 2.56 Å and 2 Na at 2.85 and 2.99 Å", "O13": "1 W at 1.74 Å and 2 Li at 2.12 and 2.13 Å", "O14": "1 U at 1.84 Å, 1 Li at 2.19 Å and 1 Na at 2.51 Å", "O15": "1 U at 1.82 Å, 1 Na at 2.47 Å and 1 Li at 2.63 Å", "O16": "1 U at 1.86 Å and 3 Li (1 at 1.99, 1 at 2.12 and 1 at 2.36 Å)", "O17": "1 U at 1.85 Å and 3 Li (1 at 2.10, 1 at 2.15 and 1 at 2.78 Å)", "O18 and O19": "1 W at 1.91 to 1.92 Å, 2 U at 2.36 to 2.58 Å and 1 Na at 2.57 to 2.62 Å", "O20 and O22": "3 U at 2.20 to 2.29 Å"}, "shortest_distances_of_other_pairs_Å": {"Li–Li": 2.97, "Li–U": 3.13, "Li–W": 3.4, "U–W": 3.49, "Na–U": 3.58, "U–U": 3.61, "Na–Li": 3.82, "Na–W": 3.99}, "lowest_mixture_of_other_formulas": [{"formula": "UO3", "space_group": "I4/mmm", "share_of_atoms": 0.418, "formation_energy_eV_per_atom": -3.24, "structure_is_from": "our own calculations"}, {"formula": "Li2UO4", "space_group": "Pnma", "share_of_atoms": 0.209, "formation_energy_eV_per_atom": -2.919, "structure_is_from": "the Materials Project"}, {"formula": "Li2WO4", "space_group": "R-3", "share_of_atoms": 0.209, "formation_energy_eV_per_atom": -2.422, "structure_is_from": "the Materials Project"}, {"formula": "Na2U2O7", "space_group": "C2/m", "share_of_atoms": 0.164, "formation_energy_eV_per_atom": -3.025, "structure_is_from": "the Materials Project"}], "energy_above_that_mixture_meV_per_atom": -7}, "structure": {"cell": {"a": 6.942, "b": 11.235, "c": 12.112, "alpha": 99.46, "beta": 106.24, "gamma": 90.15}, "sites": [["Na", "2i", 0.4915, 0.1963, 0.0065], ["Li", "2i", 0.0141, 0.644, 0.9803], ["Li", "2i", 0.2292, 0.3796, 0.5155], ["Li", "2i", 0.2931, 0.7706, 0.489], ["Li", "2i", 0.318, 0.0694, 0.5008], ["U", "1a", 0, 0, 0], ["U", "2i", 0.1941, 0.6443, 0.7197], ["U", "2i", 0.2062, 0.2696, 0.7334], ["U", "2i", 0.2796, 0.8561, 0.2406], ["U", "2i", 0.2885, 0.2185, 0.2553], ["U", "2i", 0.3035, 0.5437, 0.2776], ["W", "2i", 0.2163, 0.9573, 0.7235], ["O", "2i", 0.0244, 0.8365, 0.7218], ["O", "2i", 0.0283, 0.0786, 0.7269], ["O", "2i", 0.1376, 0.7121, 0.309], ["O", "2i", 0.1383, 0.5066, 0.1262], ["O", "2i", 0.1487, 0.3887, 0.3278], ["O", "2i", 0.1477, 0.8083, 0.0802], ["O", "2i", 0.1611, 0.2222, 0.0973], ["O", "2i", 0.1639, 0.651, 0.5649], ["O", "2i", 0.195, 0.2146, 0.579], ["O", "2i", 0.1982, 0.4486, 0.6876], ["O", "2i", 0.2159, 0.0264, 0.1756], ["O", "2i", 0.212, 0.9932, 0.937], ["O", "2i", 0.2153, 0.935, 0.5779], ["O", "2i", 0.2239, 0.6559, 0.877], ["O", "2i", 0.2313, 0.3102, 0.889], ["O", "2i", 0.4002, 0.9178, 0.3976], ["O", "2i", 0.4091, 0.1939, 0.4058], ["O", "2i", 0.408, 0.8448, 0.7824], ["O", "2i", 0.4119, 0.0895, 0.7881], ["O", "2i", 0.4545, 0.6938, 0.228], ["O", "2i", 0.4664, 0.5908, 0.4265], ["O", "2i", 0.4719, 0.3788, 0.2521]], "relaxed_in": "r²SCAN", "before_relaxation": {"source": "a calculated one from the Materials Project", "space_group": "P-1", "cell": {"a": 6.996, "b": 11.323, "c": 12.299, "alpha": 99.02, "beta": 106.27, "gamma": 90.08}, "sites": [["Na", "2i", 0.4947, 0.1957, 0.0056], ["Li", "2i", 0.02, 0.639, 0.9859], ["Li", "2i", 0.2318, 0.3801, 0.5154], ["Li", "2i", 0.2952, 0.7655, 0.4901], ["Li", "2i", 0.3183, 0.0706, 0.5009], ["U", "1a", 0, 0, 0], ["U", "2i", 0.1961, 0.6417, 0.7227], ["U", "2i", 0.2074, 0.2687, 0.7332], ["U", "2i", 0.2773, 0.8577, 0.241], ["U", "2i", 0.2857, 0.2206, 0.2523], ["U", "2i", 0.3021, 0.5449, 0.2734], ["W", "2i", 0.2174, 0.9558, 0.7263], ["O", "2i", 0.0244, 0.8323, 0.7235], ["O", "2i", 0.0278, 0.0796, 0.7268], ["O", "2i", 0.1345, 0.7107, 0.3051], ["O", "2i", 0.14, 0.512, 0.1206], ["O", "2i", 0.1438, 0.3913, 0.3197], ["O", "2i", 0.1474, 0.811, 0.0806], ["O", "2i", 0.1599, 0.2235, 0.0946], ["O", "2i", 0.1615, 0.6479, 0.5673], ["O", "2i", 0.1938, 0.216, 0.5786], ["O", "2i", 0.2019, 0.448, 0.6917], ["O", "2i", 0.212, 0.0278, 0.1739], ["O", "2i", 0.2129, 0.9919, 0.935], ["O", "2i", 0.2147, 0.9332, 0.5795], ["O", "2i", 0.2288, 0.6537, 0.8801], ["O", "2i", 0.2375, 0.308, 0.889], ["O", "2i", 0.3966, 0.918, 0.3978], ["O", "2i", 0.4058, 0.1975, 0.4037], ["O", "2i", 0.412, 0.8414, 0.7831], ["O", "2i", 0.4153, 0.0888, 0.7862], ["O", "2i", 0.4541, 0.6967, 0.23], ["O", "2i", 0.4621, 0.5894, 0.4238], ["O", "2i", 0.4699, 0.3808, 0.2504]]}}, "notes_on_the_results": {"notes": ["Through its 8 O, Na shares edges with 1 Na, 2 Li, 6 U and 2 W. Through its 5 to 6 O, each Li shares edges with 0 to 2 Na, 1 to 4 Li and 0 to 3 U, and corners with 0 to 1 Li (Li–O–Li 115°), 3 to 6 U and 0 to 1 W. Through its 6 to 8 O, each U shares edges with 0 to 4 Na, 1 to 2 Li, 2 to 4 U and 0 to 1 W, and corners with 0 to 4 Li, 0 to 4 U and 0 to 2 W. Through its 6 O, W shares edges with 2 Na and 2 U, and corners with 2 Li and 5 U.", "The formation energy is relative to bcc Na, bcc Li, α-U, bcc W and O₂ molecules.", "The relaxed crystal is itself among the listed phases, one from the Materials Project, and the Materials Project or the COD lists a sample in its space group.", "No moments survive from a start with parallel spins.", "The band gap is direct, at the zone-boundary point k = (0, 0.5, −0.5). The conduction bands are as low at Γ, to within 0.01 eV. Here k is in the reciprocal axes of the conventional cell.", "Its band edges weren't searched for again with spin–orbit coupling, so its gap with that may be too wide."]}, "run_times": {"relaxation_and_ground_state": ["The learned potential PET-OMat, first guess at the structure, which DFT may not use (67 atoms): 24 s on 4 vCPUs (AMD EPYC).", "r²SCAN single point, 3 runs (67 atoms): from 15 s (12 k-points) to 45 s (54 k-points) on 16 vCPUs (AMD EPYC), summing to 81 s.", "r²SCAN relaxation (67 atoms, 12 k-points, 11 steps): 4.4 min on 16 vCPUs (AMD EPYC).", "r²SCAN single point with band energies, 2 runs (67 atoms, 12 k-points): 35 s (bands at 63 k-points) and 35 s (bands at 31 k-points) on 16 vCPUs (AMD EPYC).", "r²SCAN+SOC single point with band energies (67 atoms, 12 k-points, bands at 11 k-points): 86 s on 16 vCPUs (AMD EPYC).", "Together these used 2.2 vCPU-hours."]}}